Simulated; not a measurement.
{"formula": "Y3Ga8Al3", "space_group": "Immm", "property": "electric field gradients and quadrupole couplings", "method": {"name": "r²SCAN", "program": "dft", "known_error": "In our tests on 74 crystals, 83 quadrupole couplings of various elements lay typically 10% from the measured ones, and within 25% four times in five, though small ones can be far off."}, "notes": ["The gradients are for atoms at rest. Vzz is the tensor's principal value of largest size. A coupling is the size of eQVzz/h, for the isotope's tabulated quadrupole moment Q (Stone, IAEA, INDC(NDS)-0833, 2021). A site's number counts its element's sites in the structure's order."], "caution": "Some of these results are doubtful; see the notes after them.", "structure": {"cell": {"a": 4.17, "b": 9.7, "c": 12.932}, "sites": [["Y", "2a", 0, 0, 0], ["Y", "4i", 0, 0, 0.3164], ["Ga", "8l", 0, 0.2777, 0.1369], ["Ga", "8l", 0, 0.371, 0.3339], ["Al", "2d", 0.5, 0, 0.5], ["Al", "4h", 0, 0.2159, 0.5]], "relaxed_in": "r²SCAN", "starting_structure": "a calculated one from the Alexandria database"}, "values": {"sites": {"Y1": {"Vzz_1e21_V_per_m2": 1.29, "asymmetry": 0.62}, "Y2": {"Vzz_1e21_V_per_m2": 1.84, "asymmetry": 0.43}, "Ga1": {"Vzz_1e21_V_per_m2": 3.78, "asymmetry": 0.37, "isotope": "69Ga", "quadrupole_coupling_size_MHz": 15.6, "highest_NQR_line_MHz": 7.99}, "Ga2": {"Vzz_1e21_V_per_m2": 1.88, "asymmetry": 0.1, "isotope": "69Ga", "quadrupole_coupling_size_MHz": 7.78, "highest_NQR_line_MHz": 3.9}, "Al1": {"Vzz_1e21_V_per_m2": 1.73, "asymmetry": 0.44, "Vzz_axis": "along b", "isotope": "27Al", "quadrupole_coupling_size_MHz": 6.13, "highest_NQR_line_MHz": 1.78}, "Al2": {"Vzz_1e21_V_per_m2": -1.32, "asymmetry": 0.38, "Vzz_axis": "along b", "isotope": "27Al", "quadrupole_coupling_size_MHz": 4.66, "highest_NQR_line_MHz": 1.36}}}, "ground_state": {"method": "r²SCAN", "program": "dft", "energy_above_hull_meV_per_atom": 29, "magnetic_order": "none"}, "notes_on_the_results": {"notes": ["By Löwdin's projections, Al1's p orbital along the axis of Vzz holds 0.58 electrons, and the two across it 0.72 each on average; Al2's p orbital along the axis of Vzz holds 0.78 electrons, and the two across it 0.64 each on average. These counts move charge from anions to cations, so they compare only between sites with like neighbours, and to about 0.03 electron. In our tests an imbalance of under 0.2 electron followed the gradient poorly.", "At Y1, Y2, Ga1 and Ga2, a coarser mesh of k-points may change the gradient by up to a quarter, or by 0.04 × 10²¹ V/m² where it is small."]}, "run_times": {"this_property": ["r²SCAN single point with electric field gradients, 2 runs (14 atoms): 11 s (375 k-points) and 15 s (675 k-points) on 16 vCPUs (AMD EPYC).", "r²SCAN single point (14 atoms, 375 k-points): 14 s on 16 vCPUs (AMD EPYC).", "Together these used 11 vCPU-minutes."]}}